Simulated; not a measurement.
{"formula": "TlHgPF6", "space_group": "Cm", "property": "relaxed structure and formation energy", "method": {"name": "r²SCAN+rVV10", "program": "our DFT code", "known_error": "On layered crystals in our tests, it missed measured formation enthalpies by 0.08 eV per atom and volumes by 1.9% on average; but in 131 F-rich crystals, r²SCAN+rVV10, mostly without a U, made every volume smaller than the measured one, by 6% on average. Its competing phases and elements may have used any of our builds. Put on one zero, their energies agreed within 0.13 meV per atom in nine of ten, but about one magnetic run in fifty ended in another state."}, "notes": ["The values with spin–orbit coupling rest on a further run, with no atom moved. All the others leave it out. In our tests on six compounds, our DFT code and VASP differed by 0.01 eV per atom on average in the coupling's effect on the formation energy.", "The hull is built from a list of measured and predicted phases of these elements, in the same method. Most of those were relaxed by a learned potential and then loosely by DFT, which in a few left the potential's cell as it was.", "Without spin–orbit coupling, which lowers free atoms of Tl, Pb, Bi and Po, the cohesive energy is too high.", "A label such as F1 counts that element's sites, in the structure's order.", "Our list of phases has no other structure of this formula, so none was compared.", "Without spin–orbit coupling, the gap in r²SCAN+rVV10 of a halide of Tl or Pb is typically about 10% too narrow.", "With spin–orbit coupling a gap in r²SCAN+rVV10 is usually too narrow, so it needn't be nearer the real one than the gap without."], "values": {"formation_energy_eV_per_atom": -2.37, "energy_above_hull_meV_per_atom": 63, "cohesive_energy_eV_per_atom": 3.7, "band_gap_eV": 2.62, "gap_is_direct": false, "least_direct_gap_eV": 3.62, "density_g_per_cm3": 6.3, "volume_Å3_per_atom": 16.11, "magnetic_order": "none", "formation_energy_with_spin_orbit_eV_per_atom": -2.34, "band_gap_with_spin_orbit_eV": 2.24, "least_direct_gap_with_spin_orbit_eV": 3.06, "dimensions_of_bonding": 3, "is_polar": true, "nearest_neighbours_Å": {"P–F": 1.61, "Hg–F": 2.99, "Tl–F": 3.0}, "neighbours": {"Tl": "9 F at 3.00 to 3.28 Å and 3 Hg (1 at 3.29 and 2 at 3.32 Å) [2 more F at 3.65 Å]", "Hg": "9 F at 2.99 to 3.25 Å and 3 Tl (1 at 3.29 and 2 at 3.32 Å) [2 more F at 3.62 Å]", "P": "6 F (1 at 1.61, 4 at 1.62 and 1 at 1.63 Å)", "F1 and F3": "1 P at 1.62 to 1.63 Å, 2 Tl at 3.00 to 3.28 Å and 1 Hg at 3.13 to 3.25 Å", "F2 and F4": "1 P at 1.61 to 1.62 Å, 2 Hg at 2.99 to 3.24 Å and 1 Tl at 3.01 to 3.24 Å"}, "lowest_mixture_of_other_formulas": [{"formula": "TlPF6", "space_group": "R-3", "share_of_atoms": 0.889, "formation_energy_eV_per_atom": -2.738, "structure_is_by_analogy": true}, {"formula": "Hg", "share_of_atoms": 0.111}], "energy_above_that_mixture_meV_per_atom": 63}, "structure": {"cell": {"a": 9.701, "b": 5.384, "c": 5.553, "beta": 91.54}, "sites": [["Tl", "2a", 0, 0, 0], ["Hg", "2a", 0.3273, 0, 0.1698], ["P", "2a", 0.6685, 0, 0.5912], ["F", "2a", 0.608, 0, 0.8621], ["F", "2a", 0.7268, 0, 0.3221], ["F", "4b", 0.0586, 0.2859, 0.5149], ["F", "4b", 0.2784, 0.2884, 0.6717]], "relaxed_in": "r²SCAN+rVV10", "before_relaxation": {"source": "a calculated one from the Alexandria database", "space_group": "P1", "cell": {"a": 5.226, "b": 5.466, "c": 6.604, "alpha": 67.34, "beta": 88.04, "gamma": 89.77}, "sites": [["Tl", "1a", 0, 0, 0], ["Hg", "1a", 0.8081, 0.636, 0.7062], ["P", "1a", 0.3977, 0.3427, 0.3102], ["F", "1a", 0.1403, 0.154, 0.3671], ["F", "1a", 0.241, 0.564, 0.3748], ["F", "1a", 0.3061, 0.4907, 0.0542], ["F", "1a", 0.4848, 0.1952, 0.5635], ["F", "1a", 0.5522, 0.1234, 0.2392], ["F", "1a", 0.6543, 0.5313, 0.2495]]}}, "notes_on_the_results": {"notes": ["DFT reaches this structure both by itself and after a learned potential has taken the relaxation's first steps. No distortion of lower symmetry was looked for, except any that an order of spins or orbitals brings, so the crystal may be unstable against one.", "The crystal's relaxation began in space group P1 with 9 atoms in the primitive cell, and ended within 0.03 Å of the higher symmetry of space group Cm.", "Through its 9 F, Tl shares faces with 2 Hg, edges with 2 Tl, 2 Hg and 3 P, and corners with 2 Tl and 3 P. Through its 9 F, Hg shares faces with 2 Tl, edges with 2 Tl, 2 Hg and 3 P, and corners with 2 Hg and 3 P. Through its 6 F, P shares edges with 3 Tl and 3 Hg, and corners with 3 Tl and 3 Hg.", "The crystal's strongest bonds, judged by their lengths, formed layers before its relaxation, and now form a three-dimensional network. A bond that joins them, Hg–F, has shortened from 3.40 to 2.99 Å.", "The formation energy is relative to hcp Tl, solid Hg, black P (measured enthalpies usually start from red P or else from white P, which lies higher) and F₂ molecules.", "No moments survive from a start with parallel spins.", "The band gap is indirect, from Γ to a point near k = (0.01, 0.63, 0). The least direct gap lies at a point near k = (0.21, 0.04, −0.48). Here k is in the reciprocal axes of the conventional cell."]}, "run_times": {"relaxation_and_ground_state": ["The learned potential PET-MAD, first guess at the structure, which DFT may not use (9 atoms): 22 s on 4 vCPUs (AMD EPYC).", "Our DFT code, r²SCAN+rVV10 single point, 2 runs (9 atoms): 14 s (48 k-points) and 30 s (64 k-points, spin-polarised) on 4 vCPUs (Intel Xeon).", "Our DFT code, r²SCAN+rVV10 single point (9 atoms, 72 k-points, spin-polarised): 13 s on 16 vCPUs (Intel Xeon).", "Our DFT code, r²SCAN+rVV10 relaxation, 5 runs (9 atoms): from 5 s (48 k-points, 4 steps) to 19 s (7×7×7 k-mesh, 2 steps) on 16 vCPUs (Intel Xeon), summing to 61 s.", "Our DFT code, r²SCAN+rVV10 single point with band energies (9 atoms, 64 k-points, bands at 259 k-points): 24 s on 16 vCPUs (Intel Xeon).", "Our DFT code, r²SCAN+rVV10 single point with band energies, 2 runs (9 atoms, 64 k-points): 19 s (bands at 15 k-points) and 21 s (bands at 37 k-points) on 4 vCPUs (Intel Xeon).", "Our DFT code, r²SCAN+rVV10+SOC single point with band energies, 2 runs (9 atoms, 48 k-points): 9 s (bands at 15 k-points) and 16 s (with a search for the band edges over many further k-points) on 16 vCPUs (Intel Xeon).", "Together these used 40 vCPU-minutes."]}}